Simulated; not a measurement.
{"material": "amorphous Y₀.₇Nd₀.₃O₁.₅ on monolayer WSe₂", "family": "amorphous insulators on monolayer channels", "design": {"channel": "WSe2", "host": "Y", "guest": "Nd", "share": 0.3, "nitrogen": 0}, "what": "one periodic stack of amorphous Y₀.₇Nd₀.₃O₁.₅ and monolayer WSe₂, with two interfaces", "formula": "Nd14W12Y32H8O73Se24", "method": "A stack is periodic, with one perfect trigonal prismatic sheet of 12 formula units between the two faces of a film of the insulator. The film was melted and quenched alone by the learned potential PET-MAD, with every mass set to 25 u, and four hydrogens on each face, which extra anions balance (two H₂O in an oxide). Restraints kept it within 21 Å, the anions apart, and each hydrogen on an anion near its face. That potential, with D3's dispersion, laid the sheet on the film and set the stack's height. Then r²SCAN+rVV10 relaxed its atoms for up to about eight steps at Γ, and r²SCAN at one other k-point lined up the sheet and the film's middle by the potentials at their atoms. The insulator's edges are medians over 6 cells of the glass alone, which PET-MAD quenched and r²SCAN relaxed. They are from PBE0 with 1/ε∞ of exact exchange, in one snapshot of PET-MAD's zero-point and 300 K vibrations. The sheet is cut from the 2H crystal, as r²SCAN+rVV10 relaxes that. Its edges are the free sheet's in HSE06, each moved as spin–orbit coupling moves r²SCAN's. The code is our DFT code, but for the crystal, the spin–orbit shifts and the glass's ε∞, which are VASP's.", "check_against_measurements": {"summary": "This method failed its check, against 20 barriers for holes by photoemission on MoS₂ and WS₂ of one or more layers. A change of insulator was 1.31 eV off (root mean square), where 0.5 was allowed and predicting no change gives 1.28. The values were 1.0 eV off, and the worst, one each of TiO₂ and ZnO, 2.5 eV. Three changes of channel on silica were 0.95 eV off, against 0.57. Six conduction edges by internal photoemission were from 0.4 eV too low to 1.4 eV too high. These figures are from before hydrogen was tethered to the anions in the melt. The channel's gap, which the barrier for electrons subtracts, is unchecked, as are the density, the permittivity and the bonds.", "properties": {}}, "known_limit": "Where our DFT code holds a lanthanide's 4f shell in the core, it uses pslibrary's PAW files with an added f projector. That projector was set by agreement with VASP, so a repeat in VASP isn't wholly independent.", "caveats": ["The barriers rest on the dipoles of the film's faces, which the potential and the assumed amount of hydrogen set, and the standard errors leave that out. The potential feels no long-range field, and nothing keeps a film unpolarised. So a stack's barriers are for the film's middle, between faces whose own can differ by 2 eV. An insulator that is grown on a sheet may meet it quite differently, and its screening of the sheet's gap isn't included.", "A stack has a gap if r²SCAN gives it over 0.3 eV at its one k-point. The others are averaged in, and the mean is unsound if they are the majority.", "The learned potential treated Nd as La. DFT has Nd with its 4f shell in the core, so the edges leave out any 4f levels.", "By our own rule, a cell is partly crystallised if its cations' strongest Bragg peak is over half a perfect crystal's. Glassy ones have 0.15 to 0.4 of it, and some lie between.", "The hybrid's gaps of these glasses can miss those of real films by about 2 eV either way. Silica's is 9.9 eV against a measured 8.9 (Afanas'ev and Stesmans, 2000).", "The quick quench leaves defects in some films, such as molecules of water, or silicon with under four anions."], "this_stack": {"electron_barrier_ev": 2.714, "hole_barrier_ev": 0.841, "r2scan_gap_at_one_k_point_ev": 1.4}, "mean_of_all_stacks": {"electron_barrier_ev": 2.738, "hole_barrier_ev": 0.817, "percent_with_a_gap": 100.0}, "partly_crystallised": false, "strongest_bragg_peak_of_the_cations": 0.455, "closest_pair_across_without_hydrogen": {"atoms": "Se–O", "angstrom": 2.78}, "hydrogens_on_no_anion": 0, "oxygens_with_two_or_more_hydrogens": 0, "quench_ps": 14.7, "structure_from_learned_potential": {"lattice_angstrom": [[11.424, 0.0, 0.0], [-5.712, 9.894, 0.0], [0.0, 0.0, 24.677]], "sites_fractional": [["W", 0.1986, 0.6818, 0.0499], ["Se", 0.8618, 0.3461, 0.9822], ["Se", 0.8638, 0.3459, 0.1159], ["W", 0.3638, 0.0147, 0.0508], ["Se", 0.0314, 0.6802, 0.982], ["Se", 0.0312, 0.6813, 0.1157], ["W", 0.195, 0.1793, 0.0496], ["Se", 0.8632, 0.846, 0.9815], ["Se", 0.8647, 0.8484, 0.1165], ["W", 0.3632, 0.5144, 0.0513], ["Se", 0.0299, 0.1797, 0.9815], ["Se", 0.0277, 0.1797, 0.1158], ["W", 0.5296, 0.8478, 0.0511], ["Se", 0.1971, 0.5133, 0.9832], ["Se", 0.1951, 0.5132, 0.1171], ["W", 0.53, 0.3467, 0.0513], ["Se", 0.1983, 0.0146, 0.982], ["Se", 0.1956, 0.014, 0.1176], ["W", 0.6975, 0.6815, 0.0502], ["Se", 0.3637, 0.348, 0.9843], ["Se", 0.3611, 0.3454, 0.1177], ["W", 0.8625, 0.013, 0.0489], ["Se", 0.5291, 0.6815, 0.9839], ["Se", 0.5311, 0.6806, 0.1184], ["W", 0.6951, 0.1789, 0.0498], ["Se", 0.3647, 0.8495, 0.9834], ["Se", 0.3632, 0.8476, 0.119], ["W", 0.8649, 0.5138, 0.0497], ["Se", 0.529, 0.1815, 0.9831], ["Se", 0.5306, 0.1808, 0.1185], ["W", 0.0308, 0.848, 0.0491], ["Se", 0.6982, 0.5134, 0.9843], ["Se", 0.6986, 0.5148, 0.1174], ["W", 0.0295, 0.346, 0.0491], ["Se", 0.6942, 0.0122, 0.9822], ["Se", 0.6981, 0.014, 0.1176], ["O", 0.8151, 0.2283, 0.5258], ["O", 0.2882, 0.6117, 0.6702], ["O", 0.966, 0.6645, 0.2449], ["Y", 0.3921, 0.4855, 0.3882], ["O", 0.4468, 0.951, 0.6364], ["Y", 0.3619, 0.5198, 0.8699], ["O", 0.3978, 0.416, 0.7054], ["Nd", 0.6952, 0.5487, 0.2597], ["Y", 0.3559, 0.2229, 0.258], ["O", 0.5559, 0.2988, 0.6197], ["O", 0.1982, 0.9793, 0.312], ["Nd", 0.731, 0.5812, 0.396], ["O", 0.2516, 0.5544, 0.5538], ["O", 0.5761, 0.1199, 0.8498], ["O", 0.7561, 0.7717, 0.2388], ["Y", 0.3783, 0.1038, 0.6117], ["Y", 0.4539, 0.6382, 0.5133], ["Nd", 0.6885, 0.6686, 0.6228], ["Y", 0.1635, 0.1679, 0.4982], ["Nd", 0.252, 0.88, 0.7286], ["O", 0.3564, 0.1689, 0.5304], ["O", 0.1289, 0.687, 0.3447], ["Y", 0.4547, 0.6381, 0.7288], ["Y", 0.0979, 0.2816, 0.3085], ["O", 0.8678, 0.7082, 0.5668], ["Y", 0.0365, 0.3715, 0.5188], ["O", 0.6566, 0.8016, 0.5602], ["O", 0.3373, 0.3862, 0.4717], ["Nd", 0.014, 0.5278, 0.6892], ["O", 0.3062, 0.2846, 0.3342], ["O", 0.8853, 0.8814, 0.6542], ["O", 0.6185, 0.7982, 0.6845], ["O", 0.4521, 0.8726, 0.7545], ["O", 0.1392, 0.1672, 0.2368], ["O", 0.8696, 0.5266, 0.8578], ["O", 0.3921, 0.6608, 0.4326], ["O", 0.6039, 0.0035, 0.2637], ["O", 0.1918, 0.0865, 0.6426], ["O", 0.0807, 0.4169, 0.2469], ["O", 0.7867, 0.3753, 0.2406], ["O", 0.477, 0.1557, 0.3042], ["O", 0.5667, 0.532, 0.8845], ["Nd", 0.2778, 0.4247, 0.6239], ["O", 0.9097, 0.735, 0.4508], ["Y", 0.0468, 0.8744, 0.6082], ["O", 0.4047, 0.1594, 0.7303], ["O", 0.9207, 0.0377, 0.3236], ["O", 0.4826, 0.6696, 0.814], ["O", 0.1537, 0.7543, 0.4635], ["Y", 0.5839, 0.3849, 0.7062], ["O", 0.9154, 0.2856, 0.3341], ["O", 0.6278, 0.3652, 0.7937], ["O", 0.4279, 0.8284, 0.5223], ["O", 0.108, 0.2627, 0.5707], ["O", 0.902, 0.763, 0.3395], ["O", 0.7341, 0.4302, 0.5163], ["Y", 0.6155, 0.9844, 0.6953], ["Y", 0.8118, 0.8221, 0.4997], ["Nd", 0.3656, 0.9019, 0.3008], ["Y", 0.9775, 0.2189, 0.7766], ["Nd", 0.9447, 0.1029, 0.6252], ["O", 0.6766, 0.0969, 0.3818], ["O", 0.8758, 0.1964, 0.8601], ["Y", 0.7623, 0.3387, 0.5946], ["Y", 0.9724, 0.5003, 0.3015], ["O", 0.0832, 0.2571, 0.6948], ["O", 0.2846, 0.9561, 0.8267], ["Y", 0.2169, 0.1755, 0.7226], ["O", 0.8548, 0.8029, 0.822], ["Y", 0.7245, 0.5848, 0.8223], ["Nd", 0.7274, 0.2851, 0.4451], ["Y", 0.824, 0.8521, 0.7378], ["Y", 0.8711, 0.105, 0.3984], ["O", 0.9327, 0.3842, 0.7761], ["Y", 0.4368, 0.1782, 0.8198], ["Y", 0.1829, 0.6054, 0.4129], ["O", 0.6804, 0.617, 0.734], ["O", 0.229, 0.899, 0.5669], ["Y", 0.957, 0.6167, 0.5106], ["Y", 0.2858, 0.7478, 0.5978], ["O", 0.9817, 0.4732, 0.4549], ["Nd", 0.9898, 0.8996, 0.2677], ["O", 0.9889, 0.9895, 0.5444], ["Y", 0.5212, 0.8971, 0.4216], ["O", 0.3451, 0.3071, 0.8488], ["Y", 0.3182, 0.9632, 0.4879], ["O", 0.5435, 0.3256, 0.4245], ["O", 0.5851, 0.5971, 0.3363], ["O", 0.0291, 0.2217, 0.4544], ["O", 0.1196, 0.7476, 0.6547], ["Y", 0.7667, 0.3106, 0.8359], ["Nd", 0.6405, 0.0023, 0.548], ["O", 0.3631, 0.9511, 0.3945], ["O", 0.981, 0.489, 0.5819], ["Nd", 0.67, 0.8582, 0.2981], ["Y", 0.5151, 0.3865, 0.5111], ["Y", 0.3702, 0.1573, 0.3816], ["Y", 0.0755, 0.5622, 0.8363], ["O", 0.1193, 0.672, 0.7648], ["O", 0.0775, 0.9385, 0.746], ["O", 0.278, 0.6675, 0.8739], ["O", 0.5022, 0.4005, 0.2246], ["O", 0.8087, 0.0369, 0.7418], ["O", 0.1391, 0.3977, 0.8443], ["O", 0.727, 0.9308, 0.451], ["Y", 0.0874, 0.8372, 0.3906], ["Nd", 0.072, 0.9455, 0.8386], ["O", 0.1943, 0.0382, 0.4372], ["Y", 0.6934, 0.2013, 0.3024], ["O", 0.7741, 0.4354, 0.3416], ["O", 0.1136, 0.1474, 0.8046], ["O", 0.4711, 0.8059, 0.3402], ["O", 0.5483, 0.0795, 0.4835], ["O", 0.4866, 0.5121, 0.5789], ["O", 0.6153, 0.6075, 0.4712], ["O", 0.7924, 0.4529, 0.6736], ["O", 0.2033, 0.4608, 0.3593], ["Nd", 0.4497, 0.87, 0.8447], ["O", 0.7494, 0.1353, 0.632], ["H", 0.1122, 0.1859, 0.2023], ["H", 0.9759, 0.6458, 0.2076], ["H", 0.8106, 0.3591, 0.2051], ["H", 0.1464, 0.4647, 0.2191], ["H", 0.249, 0.2541, 0.8371], ["H", 0.5416, 0.4463, 0.901], ["H", 0.8269, 0.1198, 0.8835], ["H", 0.0786, 0.3256, 0.8685]]}, "structure_after_r2scan": {"lattice_angstrom": [[11.424, 0.0, 0.0], [-5.712, 9.894, 0.0], [0.0, 0.0, 24.677]], "sites_fractional": [["W", 0.2261, 0.7058, 0.0491], ["Se", 0.8905, 0.3719, 0.9828], ["Se", 0.8908, 0.3716, 0.118], ["W", 0.392, 0.0396, 0.0502], ["Se", 0.0577, 0.7045, 0.9816], ["Se", 0.0615, 0.7074, 0.1161], ["W", 0.2238, 0.2057, 0.0504], ["Se", 0.8902, 0.8711, 0.9821], ["Se", 0.892, 0.8719, 0.1181], ["W", 0.391, 0.5384, 0.0508], ["Se", 0.057, 0.2048, 0.9823], ["Se", 0.0562, 0.2046, 0.1174], ["W", 0.5576, 0.8724, 0.0507], ["Se", 0.223, 0.5358, 0.9831], ["Se", 0.2244, 0.5393, 0.118], ["W", 0.5571, 0.3724, 0.0512], ["Se", 0.225, 0.0399, 0.9822], ["Se", 0.2245, 0.0388, 0.1179], ["W", 0.7244, 0.7053, 0.0507], ["Se", 0.3899, 0.371, 0.9837], ["Se", 0.3897, 0.372, 0.1188], ["W", 0.89, 0.0375, 0.0501], ["Se", 0.5578, 0.7061, 0.9829], ["Se", 0.5578, 0.7054, 0.1187], ["W", 0.7234, 0.205, 0.0505], ["Se", 0.3924, 0.8734, 0.9822], ["Se", 0.3907, 0.872, 0.118], ["W", 0.8915, 0.5389, 0.0505], ["Se", 0.558, 0.2072, 0.9826], ["Se", 0.5572, 0.2055, 0.1189], ["W", 0.058, 0.8724, 0.0495], ["Se", 0.7256, 0.5388, 0.9836], ["Se", 0.7241, 0.539, 0.1187], ["W", 0.0569, 0.371, 0.0506], ["Se", 0.7234, 0.0384, 0.9827], ["Se", 0.7242, 0.0386, 0.1186], ["O", 0.8147, 0.2282, 0.5241], ["O", 0.2628, 0.5943, 0.6692], ["O", 0.9393, 0.6589, 0.235], ["Y", 0.3939, 0.4817, 0.3954], ["O", 0.4171, 0.9369, 0.6447], ["Y", 0.3657, 0.5185, 0.8692], ["O", 0.3876, 0.4099, 0.7031], ["Nd", 0.6603, 0.5304, 0.2591], ["Y", 0.3229, 0.1925, 0.266], ["O", 0.5514, 0.2958, 0.6153], ["O", 0.1794, 0.9659, 0.3076], ["Nd", 0.7212, 0.5656, 0.3985], ["O", 0.2448, 0.5495, 0.5528], ["O", 0.5725, 0.1083, 0.8453], ["O", 0.7301, 0.7474, 0.2355], ["Y", 0.3714, 0.098, 0.6112], ["Y", 0.4504, 0.6394, 0.517], ["Nd", 0.6799, 0.6675, 0.6229], ["Y", 0.1547, 0.1585, 0.4992], ["Nd", 0.2514, 0.8729, 0.7242], ["O", 0.3508, 0.1606, 0.5293], ["O", 0.1401, 0.6941, 0.3444], ["Y", 0.4299, 0.6289, 0.7273], ["Y", 0.1097, 0.3175, 0.3056], ["O", 0.8584, 0.7021, 0.5672], ["Y", 0.0341, 0.3662, 0.5155], ["O", 0.6507, 0.798, 0.5618], ["O", 0.3287, 0.3745, 0.475], ["Nd", 0.0128, 0.5248, 0.6892], ["O", 0.2978, 0.278, 0.3394], ["O", 0.8755, 0.8784, 0.6559], ["O", 0.6037, 0.7818, 0.6852], ["O", 0.4399, 0.8504, 0.7507], ["O", 0.1059, 0.146, 0.2448], ["O", 0.8659, 0.5117, 0.8565], ["O", 0.3906, 0.659, 0.4364], ["O", 0.5856, 0.9971, 0.2634], ["O", 0.1864, 0.0864, 0.6393], ["O", 0.0803, 0.4613, 0.2529], ["O", 0.7668, 0.3792, 0.2469], ["O", 0.4657, 0.1487, 0.3106], ["O", 0.5725, 0.5311, 0.8847], ["Nd", 0.2663, 0.4173, 0.6222], ["O", 0.9003, 0.731, 0.4487], ["Y", 0.0359, 0.8676, 0.6104], ["O", 0.4015, 0.1533, 0.7273], ["O", 0.857, 0.9573, 0.3294], ["O", 0.4767, 0.6627, 0.8121], ["O", 0.1462, 0.7505, 0.4639], ["Y", 0.5804, 0.3789, 0.703], ["O", 0.9104, 0.2514, 0.329], ["O", 0.623, 0.3567, 0.7916], ["O", 0.4213, 0.8297, 0.5255], ["O", 0.0999, 0.2576, 0.5699], ["O", 0.8981, 0.7002, 0.3343], ["O", 0.7321, 0.4284, 0.5154], ["Y", 0.6033, 0.971, 0.6916], ["Y", 0.8037, 0.8145, 0.5005], ["Nd", 0.3572, 0.9023, 0.3064], ["Y", 0.9732, 0.2101, 0.7726], ["Nd", 0.9387, 0.0964, 0.6238], ["O", 0.6732, 0.0922, 0.3828], ["O", 0.881, 0.198, 0.8587], ["Y", 0.76, 0.3323, 0.593], ["Y", 0.9528, 0.5338, 0.3052], ["O", 0.0752, 0.249, 0.6919], ["O", 0.2844, 0.9475, 0.8236], ["Y", 0.2158, 0.1741, 0.7192], ["O", 0.8524, 0.7932, 0.8183], ["Y", 0.726, 0.5761, 0.8196], ["Nd", 0.7246, 0.2826, 0.4453], ["Y", 0.8026, 0.8397, 0.7371], ["Y", 0.8641, 0.091, 0.3952], ["O", 0.9364, 0.3799, 0.7734], ["Y", 0.4339, 0.1703, 0.8165], ["Y", 0.1851, 0.608, 0.4138], ["O", 0.6827, 0.6066, 0.73], ["O", 0.2162, 0.8918, 0.5676], ["Y", 0.9496, 0.6109, 0.5108], ["Y", 0.269, 0.738, 0.5969], ["O", 0.9793, 0.4711, 0.4532], ["Nd", 0.9583, 0.8719, 0.2719], ["O", 0.977, 0.983, 0.5464], ["Y", 0.5162, 0.8943, 0.4219], ["O", 0.348, 0.2994, 0.8522], ["Y", 0.314, 0.9575, 0.49], ["O", 0.5431, 0.3319, 0.4271], ["O", 0.5794, 0.5809, 0.337], ["O", 0.0215, 0.2087, 0.4526], ["O", 0.1065, 0.7397, 0.6553], ["Y", 0.7641, 0.3003, 0.8297], ["Nd", 0.6464, 0.0011, 0.541], ["O", 0.3547, 0.9473, 0.3967], ["O", 0.978, 0.488, 0.5813], ["Nd", 0.6416, 0.8412, 0.2932], ["Y", 0.5109, 0.3811, 0.5155], ["Y", 0.3717, 0.1611, 0.3887], ["Y", 0.0749, 0.5527, 0.8348], ["O", 0.1211, 0.6669, 0.7652], ["O", 0.0859, 0.9384, 0.7405], ["O", 0.2762, 0.6623, 0.877], ["O", 0.4666, 0.369, 0.2255], ["O", 0.7948, 0.0303, 0.7412], ["O", 0.1493, 0.3974, 0.8407], ["O", 0.7188, 0.9336, 0.458], ["Y", 0.0827, 0.8308, 0.3923], ["Nd", 0.0736, 0.9389, 0.8284], ["O", 0.1853, 0.0298, 0.4377], ["Y", 0.6878, 0.1955, 0.3048], ["O", 0.7692, 0.4067, 0.3552], ["O", 0.1144, 0.1446, 0.8021], ["O", 0.4591, 0.7957, 0.3435], ["O", 0.5428, 0.0794, 0.482], ["O", 0.4786, 0.508, 0.5815], ["O", 0.6048, 0.6013, 0.4709], ["O", 0.7854, 0.4266, 0.675], ["O", 0.2099, 0.4642, 0.3644], ["Nd", 0.4361, 0.8627, 0.8395], ["O", 0.7353, 0.111, 0.6261], ["H", 0.076, 0.1603, 0.2101], ["H", 0.9489, 0.631, 0.1993], ["H", 0.7983, 0.3745, 0.2112], ["H", 0.154, 0.529, 0.2318], ["H", 0.2536, 0.2484, 0.8388], ["H", 0.5381, 0.4377, 0.8945], ["H", 0.8314, 0.1167, 0.8797], ["H", 0.0907, 0.3166, 0.8614]]}, "definitions": "The barrier for holes is the channel's valence edge less the insulator's, and that for electrons is the insulator's conduction edge less the channel's. By our own rule, the glass's valence edge passes over one filled level for every 20 anions, which in oxides usually puts it 0.2 to 0.7 eV under the highest, and with nitrogen can put it further. Its conduction edge passes over up to as many empty levels that are spread over fewer than ten atoms.", "run_times": ["r²SCAN and HSE06 on the channel in our DFT code, 2 runs (3 to 12 atoms): 24 to 45 s each on 16 vCPUs (AMD EPYC, Intel Xeon).", "melt, quench and vibrations of the glass with PET-MAD, 6 runs (100 atoms): 1,949 to 3,194 s each on 4 vCPUs (AMD EPYC).", "r²SCAN relaxation of the glass in our DFT code, 6 runs (100 atoms): 125 to 705 s each on 16 vCPUs (AMD EPYC).", "levels of the glass in our DFT code, once with HSE06 and twice with dielectric-dependent PBE0, 6 runs (100 atoms): 237 to 841 s each on 16 vCPUs (AMD EPYC, Intel Xeon).", "melt and quench of the film with PET-MAD, 16 runs (127 atoms): 1,577 to 3,429 s each on 4 vCPUs (AMD EPYC).", "relaxation of the sheet on the film with PET-MAD and D3, 16 runs (163 atoms): 368 to 1,013 s each on 4 vCPUs (AMD EPYC).", "r²SCAN+rVV10 relaxation of the stack in our DFT code, 16 runs (163 atoms): 98 to 196 s each on 16 vCPUs (AMD EPYC, Intel Xeon)."]}